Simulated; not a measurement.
{"formula": "YSc2Cu4Ge4", "space_group": "Immm", "property": "optical response and colour of a metal", "method": {"name": "r²SCAN", "program": "dft", "known_error": "In our tests on 21 metals, its reflectance near 633 nm missed the measured one by 4 percentage points in the median, but by 19 to 28 in copper, TiN and AuAl₂, and in an earlier test by 38 in VN."}, "notes": ["The spectrum is that of independent particles, without local fields or spin–orbit coupling. The free electrons' damping isn't calculated, but taken as 0.1 eV. The transitions between bands are smeared by 0.1 eV, and their lifetimes, which would smooth peaks and dips, are left out.", "A reflectance is a flat surface's at normal incidence, and the colour is that of its mirror reflection in daylight. They and ε are means over polarisations. The film is free-standing and has that mean ε, and the sunlight is AM1.5G. The sphere is far smaller than the wavelength, and a value for a range is a mean over photon energy.", "r²SCAN puts the filled d bands of Cu too high, so any transitions from them begin too low, in a true metal by some tenths of an eV.", "The lowest plasmon is taken as the first energy at which ε₁ rises through zero with an ε₂ under 2, or under 5 if that zero is sharp. The strongest peak of energy loss can lie far higher. Over 8 eV ε₁ often grazes zero, so the plasmon can be many eV wide, and another zero could have counted. Its energy hasn't been tested against measurement."], "structure": {"cell": {"a": 4.02, "b": 6.641, "c": 13.425}, "sites": [["Y", "2a", 0, 0, 0], ["Sc", "4j", 0.5, 0, 0.3729], ["Cu", "8l", 0, 0.3079, 0.3282], ["Ge", "4h", 0, 0.186, 0.5], ["Ge", "4i", 0, 0, 0.2216]], "relaxed_in": "r²SCAN", "starting_structure": "a calculated one from the Open Quantum Materials Database"}, "values": {"unscreened_plasma_energy_of_free_electrons_eV": 3.11, "least_unscreened_plasma_energy_over_polarisations_eV": 2.46, "polarisation_of_plasmon_and_onset": "along a", "lowest_plasmon_eV": 15.98, "interband_onset_eV": null, "reflectance_percent": {"450 nm": 50, "550 nm": 50, "633 nm": 50, "650 nm": 50}, "permittivity_at_633_nm": {"ε1": 9.9, "ε2": 21}, "interband_ε2": {"0.5 eV": 43, "0.75 eV": 19, "1 eV": 16, "1.25 eV": 17, "1.5 eV": 17, "2 eV": 21, "3 eV": 17, "5 eV": 10}, "colour_CIELAB": {"L*": 76, "a*": 0, "b*": 0, "C*": 0}, "sunlight_absorbed_by_an_opaque_piece_percent": 50, "daylight_through_a_10_nm_film_percent": 21, "width_of_hyperbolic_range_eV": 0.0, "absorption_of_a_small_sphere_in_water_um2_per_um3": {"400 to 700 nm": 11, "700 to 1350 nm": 4.9}, "mean_interband_ε2_from_800_to_2500_nm": 20}, "ground_state": {"method": "r²SCAN", "program": "dft", "energy_above_hull_meV_per_atom": 0, "magnetic_order": "none"}, "notes_on_the_results": {"notes": ["The free electrons' plasma energy is 3.11 eV (3.6 along a, 3.1 along b and 2.5 along c). The plasmon is given for light polarised along a, where the crystal conducts best. That polarisation's ε₁ first rises through zero at 1.04 eV, but with an ε₂ of 14 that is too damped to count as a plasmon. The lowest zero that is sharp, or has little loss, is the plasmon at 15.98 eV.", "Up to 8 eV, the mean ε₂ of the transitions between bands has a local peak of 21 at 2.0 eV. For light polarised along a, the ε₂ of the transitions between bands is already over 1 at 0.3 eV, the lowest energy that is looked at, so no onset is given. A clear window, in which it stays under 1 just above the plasmon, is looked for only where the plasmon lies under 5 eV.", "At 633 nm, depending on the polarisation, it reflects 50% along a, 51% along b and 49% along c, a contrast of 2 points.", "The absorption of a small sphere of it in water has no strong, clear peak between 0.5 and 5 eV, but rises to 52 μm² per μm³ by 5 eV. The sphere's plasmon needs ε₁ near −3.5 and a small ε₂.", "From 3.66 eV to 5.00 eV, ε₁ is negative for one polarisation and positive for another, and that is the widest of several such stretches. But to count as hyperbolic it has to be larger in size than ε₂ in both, and no such range is 0.05 eV wide. Within that stretch it comes nearest at 4.72 eV, where ε is −1.9 + 10i along a, 2.8 + 10i along b and −3.0 + 11i along c."]}, "run_times": {"this_property": ["r²SCAN single point with independent-particle optics (11 atoms, 432 k-points, 152 bands, k·p interpolation between the k-points): 2.4 min on 4 vCPUs (AMD EPYC)."]}}